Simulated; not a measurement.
{"formula": "ScInW2O8", "space_group": "P-3m1", "property": "relaxed structure and formation energy", "method": {"name": "r²SCAN+U (U = 3 eV on W)", "program": "dft", "known_error": "On oxides and halides with a U in our tests, it missed measured formation enthalpies by 0.03 eV per atom and volumes by 1% on average. Its competing phases and elements may have used any of our builds. Put on one zero, their energies agreed within 0.13 meV per atom in nine of ten, but about one magnetic run in fifty ended in another state."}, "notes": ["A learned potential took the relaxation's first steps, and DFT finished it. No distortion of lower symmetry was looked for, except any that an order of spins or orbitals brings, so the crystal may be unstable against one.", "The values with spin–orbit coupling rest on a further run, with no atom moved. All the others leave it out.", "The hull is built from a list of measured and predicted phases of these elements, in the same method. Most of those were relaxed by a learned potential and then loosely by DFT, which in a few left the potential's cell as it was.", "The energies of the metals with a U, and of O₂, F₂ and Cl₂, each have a shift that is fitted to measured formation enthalpies.", "A label such as O1 counts that element's sites, in the structure's order.", "Our list of phases has no other structure of this formula, so none was compared.", "The formation energy isn't corrected for spin–orbit coupling.", "In our tests on oxides, the gap in r²SCAN with a U missed measured ones by 0.5 eV on average, and was about as often too wide as too narrow."], "values": {"formation_energy_eV_per_atom": -2.396, "energy_above_hull_meV_per_atom": 103, "band_gap_eV": 3.64, "gap_is_direct": false, "least_direct_gap_eV": 3.71, "density_g_per_cm3": 5.05, "volume_Å3_per_atom": 17.97, "magnetic_order": "none", "band_gap_with_spin_orbit_eV": 3.56, "least_direct_gap_with_spin_orbit_eV": 3.64, "dimensions_of_bonding": 3, "is_polar": false, "nearest_neighbours_Å": {"W–O": 1.74, "Sc–O": 2.09, "In–O": 2.93}, "neighbours": {"Sc": "6 O at 2.09 Å [ScO₆ octahedron]", "In": "12 O (6 at 2.93 and 6 at 3.37 Å)", "W": "4 O (1 at 1.74 and 3 at 1.79 Å) [WO₄ tetrahedron]", "O1": "1 W at 1.74 Å and 3 In at 3.37 Å", "O2": "1 W at 1.79 Å, 1 Sc at 2.09 Å (W–O–Sc 162°) and 1 In at 2.93 Å"}, "shortest_distances_of_other_pairs_Å": {"Sc–In": 3.65, "Sc–W": 3.83, "In–W": 3.84}, "lowest_mixture_of_other_formulas": [{"formula": "InWO4", "space_group": "Cmmm", "share_of_atoms": 0.5, "formation_energy_eV_per_atom": -2.081, "structure_is_by_analogy": true}, {"formula": "ScWO4", "space_group": "Cmmm", "share_of_atoms": 0.5, "formation_energy_eV_per_atom": -2.917, "structure_is_from": "Alexandria"}], "energy_above_that_mixture_meV_per_atom": 103}, "structure": {"cell": {"a": 5.839, "c": 7.306}, "sites": [["Sc", "1a", 0, 0, 0], ["In", "1b", 0, 0, 0.5], ["W", "2d", "1/3", "2/3", 0.2492], ["O", "2d", "1/3", "2/3", 0.4872], ["O", "6i", 0.1653, 0.8347, 0.1712]], "relaxed_in": "r²SCAN+U (U = 3 eV on W)", "before_relaxation": {"source": "a calculated one from the Open Quantum Materials Database", "space_group": "P-3m1", "cell": {"a": 5.813, "c": 7.166}, "sites": [["Sc", "1a", 0, 0, 0], ["In", "1b", 0, 0, 0.5], ["W", "2d", "1/3", "2/3", 0.2563], ["O", "2d", "1/3", "2/3", 0.502], ["O", "6i", 0.164, 0.836, 0.1753]]}}, "notes_on_the_results": {"notes": ["Through its 6 O, Sc shares faces with 2 In, and corners with 6 W. Through its 12 O, In shares faces with 2 Sc, and edges with 6 In and 6 W. Through its 4 O, W shares edges with 3 In, and corners with 3 Sc.", "The formation energy is relative to hcp Sc (ferromagnetic in r²SCAN, unlike the real metal; the moments lower that metal by about 40 meV per Sc atom), tetragonal In, W's fitted energy and O₂'s fitted energy.", "No moments survive from a start with parallel spins.", "Occupations of the d shells' natural orbitals, out of 1 for each spin, with U = 3 eV on W: W, 0.38 × 3, 0.35 × 2 in both spins.", "The band gap is indirect, from H to Γ. The least direct gap lies at A."]}, "run_times": {"relaxation_and_ground_state": ["The learned potential PET-MAD, first guess at the structure, which DFT may not use (12 atoms): 16 s on 4 vCPUs (AMD EPYC).", "r²SCAN+U single point, 2 runs (12 atoms): 6 s (36 k-points) and 13 s (4×4×4 k-mesh, spin-polarised) on 4 vCPUs (AMD EPYC).", "r²SCAN+U relaxation (12 atoms, 4×4×4 k-mesh, 6 steps): 22 s on 4 vCPUs (AMD EPYC).", "r²SCAN+U relaxation (12 atoms, 240 k-points, 2 steps): 7 s on 16 vCPUs (AMD EPYC).", "r²SCAN+U single point with band energies, 2 runs (12 atoms, 240 k-points): 14 s (bands at 11 k-points) and 16 s (bands at 39 k-points) on 4 vCPUs (AMD EPYC).", "r²SCAN+U+SOC single point with band energies (12 atoms, 36 k-points, bands at 8 k-points): 9 s on 16 vCPUs (AMD EPYC).", "Together these used 10 vCPU-minutes."]}}